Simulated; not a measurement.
{"formula": "SrAg6Ga4", "space_group": "P-6m2", "property": "optical response and colour of a metal", "method": {"name": "r²SCAN", "program": "dft", "known_error": "In our tests on 21 metals, its reflectance near 633 nm missed the measured one by 4 percentage points in the median, but by 19 to 28 in copper, TiN and AuAl₂, and in an earlier test by 38 in VN."}, "notes": ["The spectrum is that of independent particles, without local fields or spin–orbit coupling. The free electrons' damping isn't calculated, but taken as 0.1 eV. The transitions between bands are smeared by 0.1 eV, and their lifetimes, which would smooth peaks and dips, are left out.", "A reflectance is a flat surface's at normal incidence, and the colour is that of its mirror reflection in daylight. They and ε are means over polarisations. The film is free-standing and has that mean ε, and the sunlight is AM1.5G. The sphere is far smaller than the wavelength, and a value for a range is a mean over photon energy.", "r²SCAN puts the filled d bands of Ag too high, so any transitions from them begin too low, in a true metal by some tenths of an eV.", "The lowest plasmon is taken as the first energy at which ε₁ rises through zero with an ε₂ under 2, or under 5 if that zero is sharp. The strongest peak of energy loss can lie far higher. Over 8 eV ε₁ often grazes zero, so the plasmon can be many eV wide, and another zero could have counted. Its energy hasn't been tested against measurement."], "values": {"unscreened_plasma_energy_of_free_electrons_eV": 5.56, "least_unscreened_plasma_energy_over_polarisations_eV": 5.08, "polarisation_of_plasmon_and_onset": "along c", "lowest_plasmon_eV": 10.04, "interband_onset_eV": null, "reflectance_percent": {"450 nm": 65, "550 nm": 71, "633 nm": 75, "650 nm": 76}, "permittivity_at_633_nm": {"ε1": -16, "ε2": 14}, "interband_ε2": {"0.5 eV": 103, "0.75 eV": 68, "1 eV": 46, "1.25 eV": 32, "1.5 eV": 19, "2 eV": 13, "3 eV": 7.1, "5 eV": 5.1}, "plasmonic_quality_−ε1/ε2_at_633_nm": 1.2, "colour_CIELAB": {"L*": 87, "a*": 2, "b*": 5, "C*": 6}, "sunlight_absorbed_by_an_opaque_piece_percent": 24, "daylight_through_a_10_nm_film_percent": 30, "width_of_hyperbolic_range_eV": 0.0, "absorption_of_a_small_sphere_in_water_um2_per_um3": {"400 to 700 nm": 20, "700 to 1350 nm": 2.9}, "mean_interband_ε2_from_800_to_2500_nm": 50}, "structure": {"cell": {"a": 7.446, "c": 4.385}, "sites": [["Sr", "1a", 0, 0, 0], ["Ag", "3j", 0.5364, 0.4636, 0], ["Ag", "3k", 0.2042, 0.7958, 0.5], ["Ga", "1c", "1/3", "2/3", 0], ["Ga", "3k", 0.7965, 0.2035, 0.5]], "relaxed_in": "r²SCAN", "starting_structure": "a calculated one from the Alexandria database"}, "ground_state": {"method": "r²SCAN", "program": "dft", "energy_above_hull_meV_per_atom": 71, "magnetic_order": "none"}, "notes_on_the_results": {"notes": ["The free electrons' plasma energy is 5.56 eV (5.1 across c and 6.4 along c). The plasmon is given for light polarised along c, where the crystal conducts best. With the transitions between bands, the lowest plasmon lies at 10.04 eV, where that polarisation's ε₁ rises through zero and ε₂, with the free electrons' part, is 1.6.", "For light polarised along c, the ε₂ of the transitions between bands is already over 1 at 0.3 eV, the lowest energy that is looked at, so no onset is given. A clear window, in which it stays under 1 just above the plasmon, is looked for only where the plasmon lies under 5 eV.", "At 633 nm, depending on the polarisation, it reflects 74% across c and 77% along c, a contrast of 2 points by the unrounded values.", "The absorption of a small sphere of it in water has no strong, clear peak between 0.5 and 5 eV, but rises to 93 μm² per μm³ by 5 eV. The sphere's plasmon needs ε₁ near −3.5 and a small ε₂."]}, "run_times": {"this_property": ["r²SCAN single point with independent-particle optics (11 atoms, 360 k-points, 158 bands, k·p interpolation between the k-points): 1.9 min on 4 vCPUs (AMD EPYC)."]}}